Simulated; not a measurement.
{"formula": "YPd2Ga", "space_group": "Pnma", "property": "vacancy", "of": {"defect": "Ga vacancy", "charge": 0}, "method": {"name": "r²SCAN supercell, relaxed in a fixed cell", "program": "dft", "known_error": "In 25 pure metals the vacancy's energy was 0.3 eV from the measured one on average and up to 1.1 eV off; no alloy or metallic compound was checked, and of magnetic compounds only two oxides, whose O vacancies were 0.3 and 0.9 eV too high."}, "notes": ["It is in a supercell of 64 atoms that repeats every 11.1 Å.", "In the compound the chemical potential of Ga is at most its element's, and wherever it is lower, the vacancy costs less by as much."], "values": {"formation_energy_with_its_atom_put_in_its_element_eV": 2.04, "the_same_with_no_atom_moved_eV": 2.35, "element_as": "α-Ga (space group Cmce)", "change_of_net_moment_muB": 0.0}, "structure": {"cell": {"a": 7.377, "b": 7.095, "c": 5.565}, "sites": [["Y", "4c", 0.0303, 0.25, 0.1434], ["Pd", "8d", 0.181, 0.0522, 0.5908], ["Ga", "4c", 0.3827, 0.25, 0.8582]], "relaxed_in": "r²SCAN", "starting_structure": "a calculated one from the Materials Project"}, "ground_state": {"method": "r²SCAN", "program": "dft", "energy_above_hull_meV_per_atom": 0, "magnetic_order": "none"}, "notes_on_the_results": {"notes": ["Relaxing moves the nearest atoms: 6 Pd by 0.05 Å inwards on average; 2 Y by 0.16 to 0.34 Å inwards.", "A learned potential (PET-OMat) gave DFT its first guess, and found no other low minimum by pushing the atoms around this vacancy. From the undistorted crystal, DFT reached the same energy."]}, "run_times": {"this_property": ["The learned potential PET-OMat, relaxations of a supercell with a vacancy (63 atoms, 1 defect position): 23 s on 16 vCPUs (Intel Xeon).", "r²SCAN relaxation in a fixed cell, 3 runs (16 k-points): from 52 s (64 atoms, 4 steps) to 62 s (63 atoms, 5 steps) on 16 vCPUs (AMD EPYC), summing to 2.8 min.", "r²SCAN single point, 7 runs: from 22 s (16 atoms, 576 k-points) to 3.5 min (63 atoms, 144 k-points) on 16 vCPUs (AMD EPYC), summing to 9.8 min.", "r²SCAN single point (16 atoms, 64 k-points): 13 s on 4 vCPUs (AMD EPYC).", "Together these used 3.5 vCPU-hours.", "Its runs, timed or not, include those on the perfect crystal, but not any shared ones behind its element's energy."]}}